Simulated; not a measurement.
{"formula": "CsRbCd2Sb2", "space_group": "P-3m1", "property": "electric field gradients and quadrupole couplings", "method": {"name": "r²SCAN+rVV10", "program": "dft", "known_error": "In our tests on 74 crystals, 83 quadrupole couplings of various elements lay typically 10% from the measured ones, and within 25% four times in five, though small ones can be far off."}, "notes": ["The gradients are for atoms at rest. Vzz is the tensor's principal value of largest size. A coupling is the size of eQVzz/h, for the isotope's tabulated quadrupole moment Q (Stone, IAEA, INDC(NDS)-0833, 2021).", "Spin–orbit coupling is left out, which can move the gradients at and beside Sb. In our tests it moved some heavy elements' by next to nothing, and Bi's in Bi₂Se₃ by over half.", "The remaining notes are on the crystal's structure and ground state.", "The ground state's two gaps alone don't show whether spin–orbit coupling has inverted the bands.", "With spin–orbit coupling a gap in r²SCAN+rVV10 is usually too narrow, unless the bands are inverted, so it needn't be nearer the real one than the gap without."], "caution": "The crystal's structure or ground state is in some doubt; see the notes after the results.", "values": {"sites": {"Cs": {"Vzz_1e21_V_per_m2": -5.76, "asymmetry": 0.0, "isotope": "133Cs", "quadrupole_coupling_size_MHz": 0.477, "highest_NQR_line_MHz": 0.102}, "Rb": {"Vzz_1e21_V_per_m2": -1.35, "asymmetry": 0.0, "isotope": "87Rb", "quadrupole_coupling_size_MHz": 4.37, "highest_NQR_line_MHz": 2.18}, "Cd": {"Vzz_1e21_V_per_m2": 21.1, "asymmetry": 0.0}, "Sb": {"Vzz_1e21_V_per_m2": -18.4, "asymmetry": 0.0, "Vzz_axis": "along c", "isotope": "121Sb", "quadrupole_coupling_size_MHz": 241, "highest_NQR_line_MHz": 72.3}}}, "structure": {"cell": {"a": 4.839, "c": 11.241}, "sites": [["Cs", "1a", 0, 0, 0], ["Rb", "1b", 0, 0, 0.5], ["Cd", "2d", "1/3", "2/3", 0.2628], ["Sb", "2d", "1/3", "2/3", 0.7405]], "relaxed_in": "r²SCAN+rVV10", "starting_structure": "a calculated one from the Open Quantum Materials Database"}, "ground_state": {"method": "r²SCAN+rVV10", "program": "dft", "energy_above_hull_meV_per_atom": 15, "magnetic_order": "none"}, "notes_on_the_results": {"notes": ["By Löwdin's projections, Sb's p orbital along the axis of Vzz holds 1.61 electrons, and the two across it 1.42 each on average. These counts move charge from anions to cations, so they compare only between sites with like neighbours, and to about 0.03 electron. In our tests an imbalance of under 0.2 electron followed the gradient poorly.", "The remaining notes are on the crystal's structure and ground state.", "In r²SCAN+rVV10, a gap as narrow as this crystal's is often half the real one, or less."]}, "run_times": {"this_property": ["r²SCAN+rVV10 single point with electric field gradients (6 atoms, 243 k-points): 15 s on 4 vCPUs (Intel Xeon).", "r²SCAN+rVV10 single point (6 atoms, 243 k-points): 22 s on 4 vCPUs (Intel Xeon).", "Together these used 2.5 vCPU-minutes."]}}